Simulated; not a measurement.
{"formula": "LaAl(PO4)2", "space_group": "P-3", "property": "relaxed structure and formation energy", "method": {"name": "r²SCAN", "program": "dft", "known_error": "On oxides and halides in our tests, it missed measured formation enthalpies by 0.07 eV per atom and volumes by 1% on average. Its competing phases and elements may have used any of our builds. Put on one zero, their energies agreed within 0.13 meV per atom in nine of ten, but about one magnetic run in fifty ended in another state."}, "notes": ["A learned potential took the relaxation's first steps, and DFT finished it. No distortion of lower symmetry was looked for, except any that an order of spins or orbitals brings, so the crystal may be unstable against one.", "The hull is built from a list of measured and predicted phases of these elements, in the same method. Most of those were relaxed by a learned potential and then loosely by DFT, which in a few left the potential's cell as it was.", "A label such as O1 counts that element's sites, in the structure's order.", "The formation energy is relative to double hcp La, fcc Al, black P (measured enthalpies usually start from red P or else from white P, which lies higher) and O₂ molecules.", "Our list of phases has no other structure of this formula, so none was compared.", "The gap in r²SCAN is typically 20 to 30% too narrow, by our tests."], "values": {"formation_energy_eV_per_atom": -3.055, "energy_above_hull_meV_per_atom": 24, "cohesive_energy_eV_per_atom": 6.14, "band_gap_eV": 4.99, "gap_is_direct": false, "least_direct_gap_eV": 5.01, "density_g_per_cm3": 4.25, "volume_Å3_per_atom": 11.59, "magnetic_order": "none", "dimensions_of_bonding": 3, "is_polar": false, "nearest_neighbours_Å": {"P–O": 1.53, "Al–O": 1.87, "La–O": 2.65}, "neighbours": {"La": "12 O (6 at 2.65 and 6 at 2.82 Å) [distorted LaO₁₂ cuboctahedron]", "Al": "6 O at 1.87 Å [AlO₆ octahedron, angles 85 to 95°]", "P": "4 O (3 at 1.53 and 1 at 1.54 Å)", "O1": "1 P at 1.54 Å and 3 La at 2.82 Å", "O2": "1 P at 1.53 Å, 1 Al at 1.87 Å (P–O–Al 145°) and 1 La at 2.65 Å"}, "shortest_distances_of_other_pairs_Å": {"La–Al": 3.38}, "lowest_mixture_of_other_formulas": [{"formula": "AlPO4", "space_group": "P3_221", "share_of_atoms": 0.5, "formation_energy_eV_per_atom": -2.86, "structure_is_from": "the Materials Project"}, {"formula": "LaPO4", "space_group": "P2_1/c", "share_of_atoms": 0.5, "formation_energy_eV_per_atom": -3.298, "structure_is_from": "the Materials Project"}], "energy_above_that_mixture_meV_per_atom": 24}, "structure": {"cell": {"a": 4.871, "c": 6.766}, "sites": [["La", "1a", 0, 0, 0], ["Al", "1b", 0, 0, 0.5], ["P", "2d", "1/3", "2/3", 0.2596], ["O", "2d", "1/3", "2/3", 0.0325], ["O", "6g", 0.0856, 0.3329, 0.3266]], "relaxed_in": "r²SCAN", "before_relaxation": {"source": "a calculated one from the Alexandria database", "space_group": "P-3", "cell": {"a": 4.965, "c": 6.781}, "sites": [["La", "1a", 0, 0, 0], ["Al", "1b", 0, 0, 0.5], ["P", "2d", "1/3", "2/3", 0.2559], ["O", "2d", "1/3", "2/3", 0.028], ["O", "6g", 0.1026, 0.3322, 0.3241]]}}, "notes_on_the_results": {"notes": ["Through its 12 O, La shares faces with 2 Al, and edges with 6 La and 6 P. Through its 6 O, Al shares faces with 2 La, and corners with 6 P. Through its 4 O, P shares edges with 3 La, and corners with 3 Al.", "No moments survive from a start with parallel spins.", "The band gap is indirect, from A to a point near k = (0.67, −0.33, 0.4). The least direct gap lies at A. Here k is in the reciprocal axes of the conventional cell."]}, "run_times": {"relaxation_and_ground_state": ["The learned potential PET-MAD, first guess at the structure, which DFT may not use (12 atoms): 13 s on 4 vCPUs (AMD EPYC).", "r²SCAN single point, 2 runs (12 atoms): 9 s (81 k-points, spin-polarised) and 9 s (288 k-points) on 4 vCPUs (AMD EPYC).", "r²SCAN relaxation (12 atoms, 81 k-points, 7 steps): 12 s on 4 vCPUs (AMD EPYC).", "r²SCAN single point with band energies, 2 runs (12 atoms, 81 k-points): 7 s (bands at 18 k-points) and 11 s (bands at 89 k-points) on 4 vCPUs (AMD EPYC).", "Together these used 4.1 vCPU-minutes."]}}